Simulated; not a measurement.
{"formula": "MgPd5Si", "space_group": "P4/mmm", "property": "relaxed structure and formation energy", "method": {"name": "r²SCAN", "program": "dft", "known_error": "On alloys and other crystals with few anions or none in our tests, it missed measured formation enthalpies by 0.05 eV per atom and volumes by 1.5% on average. Its competing phases and elements may have used one too. Put on one zero, their energies agreed within 0.13 meV per atom in nine of ten, but about one magnetic run in fifty ended in another state."}, "notes": ["A learned potential took the relaxation's first steps, and DFT finished it. No distortion of lower symmetry was looked for, except any that an order of spins or orbitals brings, so the crystal may be unstable against one.", "The hull is built from a list of measured and predicted phases of these elements, in the same method. Most of those were relaxed by a learned potential and then loosely by DFT, which in a few left the potential's cell as it was.", "In our tests the cohesive energies of 22 transition metals missed by 0.4 eV per atom on average, and a compound carries its elements' errors in proportion.", "The states at the Fermi level are averaged over about 0.1 eV.", "A label such as Pd1 counts that element's sites, in the structure's order.", "Our list of phases has no other structure of this formula, so none was compared."], "values": {"formation_energy_eV_per_atom": -0.601, "energy_above_hull_meV_per_atom": 0, "cohesive_energy_eV_per_atom": 4.44, "band_gap_eV": 0.0, "states_at_fermi_level_per_eV_per_atom": 0.31, "unenhanced_sommerfeld_coefficient_mJ_per_K2_per_mol_of_atoms": 0.74, "density_g_per_cm3": 9.09, "volume_Å3_per_atom": 15.26, "magnetic_order": "none", "dimensions_of_bonding": 3, "is_polar": false, "nearest_neighbours_Å": {"Pd–Si": 2.43, "Mg–Pd": 2.8}, "neighbours": {"Mg": "12 Pd (4 at 2.80 and 8 at 2.82 Å) [cuboctahedron]", "Pd1": "4 Mg at 2.80 Å and 8 Pd at 2.82 Å [cuboctahedron]", "Pd2": "2 Si at 2.43 Å (109° apart), 7 Pd (4 at 2.80, 2 at 2.82 and 1 at 2.83 Å) and 2 Mg at 2.82 Å", "Si": "8 Pd at 2.43 Å [cube]"}, "shortest_distances_of_other_pairs_Å": {"Mg–Mg": 3.95, "Si–Si": 3.95}, "lowest_mixture_of_other_formulas": [{"formula": "Pd3Si", "space_group": "Pnma", "share_of_atoms": 0.429, "formation_energy_eV_per_atom": -0.608, "structure_is_from": "the Materials Project"}, {"formula": "MgPd3", "space_group": "I4/mmm", "share_of_atoms": 0.286, "formation_energy_eV_per_atom": -0.471, "structure_is_from": "the Materials Project"}, {"formula": "Mg2Pd5Si", "space_group": "Pbam", "share_of_atoms": 0.286, "formation_energy_eV_per_atom": -0.719, "structure_is_from": "Alexandria"}], "energy_above_that_mixture_meV_per_atom": -1}, "structure": {"cell": {"a": 3.953, "c": 6.835}, "sites": [["Mg", "1a", 0, 0, 0], ["Pd", "1c", 0.5, 0.5, 0], ["Pd", "4i", 0, 0.5, 0.2933], ["Si", "1d", 0.5, 0.5, 0.5]], "relaxed_in": "r²SCAN", "before_relaxation": {"source": "a calculated one, made by putting other elements into a structure from the Materials Project or the Crystallography Open Database and relaxing it with the learned potential PET-OMat", "space_group": "P4/mmm", "cell": {"a": 3.996, "c": 6.866}, "sites": [["Mg", "1a", 0, 0, 0], ["Pd", "1c", 0.5, 0.5, 0], ["Pd", "4i", 0, 0.5, 0.2937], ["Si", "1d", 0.5, 0.5, 0.5]]}}, "notes_on_the_results": {"notes": ["The formation energy is relative to hcp Mg, fcc Pd (ferromagnetic in r²SCAN, unlike the real metal; the moments lower it by about 10 meV per atom) and diamond Si.", "The relaxed crystal is itself among the listed phases, one from Alexandria.", "No lower state came from starting with parallel spins."]}, "run_times": {"relaxation_and_ground_state": ["r²SCAN single point, 5 runs (7 atoms): from 8 s (294 k-points, light settings) to 13 s (810 k-points) on 4 vCPUs (AMD EPYC), summing to 50 s.", "r²SCAN relaxation (7 atoms, 384 k-points, 4 steps): 11 s on 4 vCPUs (AMD EPYC).", "r²SCAN single point with band energies (7 atoms, 392 k-points, bands at 205 k-points): 14 s on 4 vCPUs (AMD EPYC).", "Together these used 5.0 vCPU-minutes."]}}